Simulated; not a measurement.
{"formula": "SrLa2Co3O9", "space_group": "C2/c", "property": "plasma frequency and Fermi velocity", "method": {"name": "r²SCAN+U (U = 2.3 eV on Co)", "program": "The DFT code and BoltzTraP2 26.3.1", "known_error": "In our tests on 28 metals, its plasma frequencies missed the measured ones by 13% in the median and were mostly too high, most of all in the magnets Fe and FeSn, at 1.7 and 2.6 times the measured."}, "notes": ["BoltzTraP2 interpolated the bands from 919 irreducible k-points. The sums over the Fermi surface are at 300 K, without spin–orbit coupling. The plasma frequency is Drude's, unscreened. All electrons are taken to have one mean free path λ, which isn't calculated. Correlations that make electrons heavier are left out.", "These figures depend on the U, and this method can leave a real Mott insulator metallic.", "These are the figures of the magnetic order that is given, and can change much with that order.", "The remaining notes are on the crystal's structure and ground state.", "r²SCAN+U can choose the wrong magnetic order, or give one to a crystal that really has none."], "caution": "Some of these results are doubtful; see the notes after them.", "values": {"plasma_frequency_eV": 0.54, "rms_fermi_velocity_1e5_m_per_s": 1.91, "resistivity_times_mean_free_path_1e-16_ohm_m2": 351, "lowest_plasma_frequency_eV": 0.45, "highest_plasma_frequency_eV": 0.61, "resistivity_times_mean_free_path_along_best_axis_1e-16_ohm_m2": 274, "resistivity_times_mean_free_path_along_worst_axis_1e-16_ohm_m2": 483, "spin_polarisation_of_current_percent": 100}, "structure": {"cell": {"a": 9.725, "b": 5.435, "c": 13.311, "beta": 90.77}, "sites": [["Sr", "4e", 0, 0.0063, 0.25], ["La", "8f", 0.1679, 0.4964, 0.915], ["Co", "4a", 0, 0, 0], ["Co", "8f", 0.1634, 0.499, 0.6655], ["O", "4e", 0, 0.5389, 0.25], ["O", "8f", 0.0512, 0.2811, 0.0749], ["O", "8f", 0.1129, 0.2265, 0.5903], ["O", "8f", 0.1759, 0.0461, 0.9224], ["O", "8f", 0.2247, 0.2479, 0.2445]], "relaxed_in": "r²SCAN+U (U = 2.3 eV on Co)", "starting_structure": "a calculated one from the Materials Project"}, "ground_state": {"method": "r²SCAN+U", "program": "dft", "energy_above_hull_meV_per_atom": 22, "magnetic_order": "ferrimagnetic", "kind_of_order_is_decided_in_this_method": false}, "notes_on_the_results": {"notes": ["The plasma frequency is 0.61 eV at 7° from a, 0.54 at 7° from the normal to the ab plane and 0.45 along b, with a root mean square of 0.54.", "The resistivity times λ is 274 × 10⁻¹⁶ Ω m² at 17° from a, 354 at 17° from the normal to the ab plane and 483 along b, with a harmonic mean of 351.", "The mean plasma frequency is 0.54 eV for the majority spin and 0.00 eV for the minority spin, which add in squares. In these sums the two spins have 0.04 and 0.00 states per eV and atom. With one relaxation time, the current's spin polarisation is 100%, in favour of the majority spin.", "In this method it has few carriers, whose number rests on a slight overlap of the bands, so these figures are only rough.", "The remaining notes are on the crystal's structure and ground state.", "The crystal's relaxation began in space group P-1 with 30 atoms in the primitive cell, and ended within 0.03 Å of the higher symmetry of space group C2/c.", "Started from a learned potential's guess instead, DFT relaxes the crystal into another form, with space group P-1 and 11.40 Å³ per atom, which is 11 meV per atom lower.", "Another structure of this formula, one from the Materials Project in space group P-1, lies 10 meV per atom below the crystal.", "The crystal comes out as a metal with its U, which suits insulators: a U favours moments, and an order of charges or orbitals that would open a gap can be missed."]}, "run_times": {"this_property": ["r²SCAN+U single point with band energies, 7 runs (30 atoms, 270 k-points, spin-polarised): from 2.1 min (bands at 127 k-points) to 3.2 min (bands at 320 k-points) on 16 vCPUs (AMD EPYC), summing to 18 min.", "BoltzTraP2, band interpolation and Boltzmann transport, 3 runs (30 atoms, 4 bands): from 2 s (127 irreducible k-points) to 4 s (919 irreducible k-points) on 4 vCPUs (Intel Xeon), summing to 8 s.", "Together these used 4.8 vCPU-hours."]}}